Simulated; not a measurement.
{"formula": "K3Mg2SbO6", "space_group": "C2/m", "property": "band gap", "method": {"name": "HSE06, without phonons or spin–orbit coupling, but for the values that name the coupling", "program": "dft", "known_error": "In our tests on crystals other than halides to which it gave 4 to 6 eV, HSE06 missed 14 measured band gaps by 0.4 eV on average, nearly always too narrow, and 28 edges of absorption by as much, either way."}, "notes": ["The change that spin–orbit coupling makes to the gap is from HSE06 made self-consistent with it.", "Coordinates of k are in the reciprocal axes of the conventional cell."], "structure": {"cell": {"a": 5.453, "b": 9.455, "c": 6.324, "beta": 106.63}, "sites": [["K", "2a", 0, 0, 0], ["K", "4g", 0, 0.3264, 0], ["Mg", "4h", 0, 0.1664, 0.5], ["Sb", "2d", 0, 0.5, 0.5], ["O", "4i", 0.2457, 0, 0.679], ["O", "8j", 0.2165, 0.3429, 0.6762]], "relaxed_in": "r²SCAN", "starting_structure": "a calculated one from the Alexandria database"}, "values": {"band_gap_eV": 5.02, "gap_type": "indirect", "valence_top_at": "zone-boundary point k = (0, 1, 0.5)", "conduction_bottom_at": "Γ", "least_direct_gap_eV": 5.22, "least_direct_gap_at": "Γ", "band_gap_with_spin_orbit_eV": 5.02, "least_direct_gap_with_spin_orbit_eV": 5.21}, "ground_state": {"method": "r²SCAN", "program": "dft", "energy_above_hull_meV_per_atom": 17, "band_gap_eV": 4.0, "band_gap_with_spin_orbit_eV": 4.0, "magnetic_order": "none"}, "run_times": {"this_property": ["HSE06 single point with band energies, 2 runs (12 atoms): 6 s (3×3×3 k-mesh, bands at 1 k-point) and 20 s (36 k-points, bands at 3 k-points) on 16 vCPUs.", "HSE06+SOC single point with band energies (12 atoms, 3×3×3 k-mesh, bands at 1 k-point): 45 s on 16 vCPUs (Intel Xeon).", "Together these used 19 vCPU-minutes."]}}